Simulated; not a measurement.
{"formula": "Os4Al13", "space_group": "C2/m", "property": "Bader charges", "method": {"name": "r²SCAN, with Bader's analysis of the density", "program": "our DFT code", "known_error": "In our tests on over 100 crystals, our DFT code's and VASP's mean charges of an element differed by 0.01 e in the median, and by about 0.3 e at most, in perchlorates, where our DFT code's match a calculation with all the electrons."}, "notes": ["Sites are numbered by element in the order of the structure's list, and are given only where an element's atoms differ by 0.05 e or more.", "A Bader charge is not an oxidation state: in a salt it's usually smaller, and in an alloy it also counts how the atoms share the space.", "Our own script averages the atoms' charges, and gives any maximum of the density on a bond between two like atoms of a non-metal or metalloid to those atoms.", "Electrons between the atoms, as in an electride, count as an atom's unless the density has a maximum there.", "The values leave out spin–orbit coupling."], "values": {"mean_charges_e": {"Os": -5.76, "Al": 1.77}, "charges_of_unlike_sites_e": {"Os1": -6.1, "Os2": -5.43, "Al1": 1.88, "Al2": 1.98, "Al3": 1.5, "Al4": 1.64, "Al5": 1.89, "Al6": 1.66, "Al7": 1.91}, "mean_basin_volumes_Å3": {"Os": 41.0, "Al": 7.3}}, "structure": {"cell": {"a": 17.587, "b": 4.21, "c": 7.801, "beta": 115.99}, "sites": [["Os", "4i", 0.2054, 0, 0.7079], ["Os", "4i", 0.4906, 0, 0.1947], ["Al", "2a", 0, 0, 0], ["Al", "4i", 0.0869, 0, 0.7957], ["Al", "4i", 0.0885, 0, 0.3655], ["Al", "4i", 0.241, 0, 0.3831], ["Al", "4i", 0.2948, 0, 0.0829], ["Al", "4i", 0.3701, 0, 0.8414], ["Al", "4i", 0.4145, 0, 0.4321]], "relaxed_in": "r²SCAN", "starting_structure": "a calculated one from the Materials Project"}, "ground_state": {"method": "r²SCAN", "program": "our DFT code", "energy_above_hull_meV_per_atom": 0, "magnetic_order": "none"}, "run_times": {"this_property": ["Our DFT code, r²SCAN single point with Bader charges (17 atoms, 384 k-points): 27 s on 16 vCPUs (AMD EPYC)."]}}